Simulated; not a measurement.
{"formula": "CuNi2Co3S8", "space_group": "R3m", "property": "electric field gradients and quadrupole couplings", "method": {"name": "r²SCAN", "program": "our DFT code", "known_error": "In our tests on 74 crystals, none a known magnet or with a U, 83 quadrupole couplings lay typically 10% from the measured ones, but small ones can be far off, and in four salts with nearly degenerate d orbitals Fe's Mössbauer splittings were mostly 1.6 to 3 times too large."}, "notes": ["The gradients are for atoms at rest. Vzz is the tensor's principal value of largest size. A coupling is the size of eQVzz/h, for the isotope's tabulated quadrupole moment Q (Stone, IAEA, INDC(NDS)-0833, 2021). A site's number counts its element's sites in the structure's order.", "The gradients are those of the magnetic state, whose order, uneven filling of the orbitals or slight distortion can give a site a gradient or an asymmetry that the structure's symmetry forbids. Where it makes a site's atoms differ, the largest is given. An NQR line leaves out the hyperfine field of that order, which would split it.", "The remaining notes are on the crystal's structure and ground state.", "Without a U, r²SCAN can turn an insulating sulfide or selenide with moments into a metal, as r²SCAN did GaV₄S₈ in our tests, though most such metals had no gap in HSE06 either."], "caution": "Some of these results are doubtful; see the notes after them.", "values": {"sites": {"Cu": {"Vzz_1e21_V_per_m2": -0.09, "asymmetry": 0.0, "Vzz_axis": "along c (towards a neighbouring S)", "isotope": "63Cu", "quadrupole_coupling_size_MHz": 0.492, "highest_NQR_line_MHz": 0.246}, "Ni1": {"Vzz_1e21_V_per_m2": 1.71, "asymmetry": 0.0, "isotope": "61Ni", "quadrupole_coupling_size_MHz": 6.69, "highest_NQR_line_MHz": 3.35}, "Ni2": {"Vzz_1e21_V_per_m2": -2.47, "asymmetry": 0.0, "isotope": "61Ni", "quadrupole_coupling_size_MHz": 9.68, "highest_NQR_line_MHz": 4.84}, "Co": {"Vzz_1e21_V_per_m2": -2.84, "asymmetry": 0.17, "isotope": "59Co", "quadrupole_coupling_size_MHz": 28.9, "highest_NQR_line_MHz": 6.17}, "S1": {"Vzz_1e21_V_per_m2": 0.91, "asymmetry": 0.0, "isotope": "33S", "quadrupole_coupling_size_MHz": 1.53, "highest_NQR_line_MHz": 0.766}, "S2": {"Vzz_1e21_V_per_m2": 0.28, "asymmetry": 0.0, "isotope": "33S", "quadrupole_coupling_size_MHz": 0.471, "highest_NQR_line_MHz": 0.235}, "S3": {"Vzz_1e21_V_per_m2": 2.83, "asymmetry": 0.06, "isotope": "33S", "quadrupole_coupling_size_MHz": 4.75, "highest_NQR_line_MHz": 2.37}, "S4": {"Vzz_1e21_V_per_m2": 3.18, "asymmetry": 0.22, "isotope": "33S", "quadrupole_coupling_size_MHz": 5.34, "highest_NQR_line_MHz": 2.69}}}, "structure": {"cell": {"a": 6.622, "c": 16.33}, "sites": [["Cu", "3a", 0, 0, 0], ["Ni", "3a", 0, 0, 0.2512], ["Ni", "3a", 0, 0, 0.6256], ["Co", "9b", 0.1669, 0.8331, 0.4591], ["S", "3a", 0, 0, 0.3856], ["S", "3a", 0, 0, 0.8638], ["S", "9b", 0.1515, 0.8485, 0.7143], ["S", "9b", 0.178, 0.822, 0.205]], "relaxed_in": "r²SCAN", "starting_structure": "a calculated one from the Alexandria database"}, "ground_state": {"method": "r²SCAN", "program": "our DFT code", "energy_above_hull_meV_per_atom": 4, "magnetic_order": "antiferromagnetic", "kind_of_order_is_decided_in_this_method": false}, "notes_on_the_results": {"notes": ["At Cu, a coarser mesh of k-points changes the gradient by 19%.", "By Löwdin's projections, Cu's d orbitals hold 9.64 electrons, and dxy + dx²−y² − (dxz + dyz)/2 − dz² is +0.02, with z along the axis of Vzz. These counts move charge from anions to cations, so they compare only between sites with like neighbours, and to about 0.03 electron. A positive imbalance makes Vzz more positive, but uneven p orbitals, which aren't counted, often outweigh it.", "The gradient at Ni1 and Ni2 is less sure than the known error says. In our repeats of gradients over 0.3 × 10²¹ V/m² that passed our other checks, our DFT code's and VASP's sizes differed by over a quarter at 17 of 48 sites of Ni and 12 of 44 of Ir, against 4% of all others.", "At Ni1, Ni2, Co, S1, S2, S3 and S4, a coarser mesh of k-points may change the gradient by up to a quarter, or by 0.04 × 10²¹ V/m² where it is small.", "The remaining notes are on the crystal's structure and ground state.", "The magnetic order is undecided, since the lowest states are too close to rank with confidence. DFT often gives a metal weak moments that the real one lacks, so this one's may not be real."]}, "run_times": {"this_property": ["Our DFT code, r²SCAN single point with electric field gradients, 2 runs (28 atoms, spin-polarised): 67 s (196 k-points) and 1.9 min (256 k-points) on 16 vCPUs (AMD EPYC).", "Our DFT code, r²SCAN single point (28 atoms, 256 k-points, spin-polarised): 2.4 min on 16 vCPUs (AMD EPYC).", "Together these used 86 vCPU-minutes."]}}